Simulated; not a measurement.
{"formula": "Ca2Ag3RuO6", "space_group": "C2/m", "property": "refractive index and optical absorption", "method": {"name": "r²SCAN by independent particles, moved to HSE06's gap, without excitons, local fields, phonons or spin–orbit coupling", "program": "dft", "known_error": "We have no test on magnets, and in our tests on 54 other crystals with direct gaps over 1.2 eV, it missed the refractive index measured below the gap by 3% on average."}, "notes": ["The onsets share the error of HSE06's gap. In our one test on a magnet of a 4d or 5d metal HSE06's gap was about 2 eV wider than the measured one, and in 44 magnetic insulators of 3d metals it missed by 0.7 eV on average.", "The remaining notes are on the crystal's structure and ground state.", "r²SCAN can choose the wrong magnetic order, or give one to a crystal that really has none."], "caution": "Some of these results are doubtful; see the notes after them.", "structure": {"cell": {"a": 5.742, "b": 9.997, "c": 6.536, "beta": 107.53}, "sites": [["Ag", "2a", 0, 0, 0], ["Ag", "4g", 0, 0.3535, 0], ["Ca", "4h", 0, 0.1668, 0.5], ["Ru", "2d", 0, 0.5, 0.5], ["O", "4i", 0.1537, 0, 0.3288], ["O", "8j", 0.0845, 0.3562, 0.3295]], "relaxed_in": "r²SCAN", "starting_structure": "a calculated one from the Alexandria database"}, "values": {"refractive_index_at_long_wavelengths": 2.43, "electronic_permittivity": 5.9, "refractive_index_at_589_nm": 2.78, "refractive_index_at_589_nm_by_polarisation": {"along b": 2.66, "along a": 2.69, "perpendicular to the ab plane": 2.96}, "birefringence_at_long_wavelengths": 0.142, "birefringence_at_589_nm": 0.295, "abbe_number": null, "onset_of_direct_absorption_at_1_per_μm_eV": 2.02, "onset_above_band_gap_eV": 0.07, "onset_of_direct_absorption_at_10_per_μm_eV": 2.59, "direct_absorption_at_589_nm_per_μm": 1.6, "efficiency_of_an_ideal_solar_cell_0.5_μm_thick_by_direct_absorption_percent": 20.8}, "ground_state": {"method": "r²SCAN", "program": "dft", "energy_above_hull_meV_per_atom": 0, "magnetic_order": "antiferromagnetic"}, "notes_on_the_results": {"notes": ["Every transition is moved up by 1.08 eV, which makes the least direct gap 1.94 eV, as in HSE06. That is also its band gap.", "The transition across r²SCAN's least direct gap is forbidden or nearly so: its Kane energy 2|p|²/m is under 0.01 eV. The first transition at that point whose mean Kane energy is 1 eV or more lies 2.46 eV higher.", "Some polarisation reaches 1 per μm at 1.99 eV, and at 2.23 eV all of them do, a spread of 0.24 eV. The first polarisation lies along b and the last at 21° from c, 90° apart.", "Up to 9 eV, the mean ε₂, smoothed, has peaks of 4.7 at 2.7 eV and 8.1 at 5.6 eV.", "Light of 589 nm lies above the direct gap, so the index there is the real part of a complex one, which we haven't tested and which can change fast with the wavelength. The mean index rises by 0.4580 from 656 to 486 nm, for an Abbe number of 3.9, which doesn't count, since the crystal absorbs at or near those wavelengths.", "Sunlight (AM1.5G) offers 15.9 mA/cm² above the band gap of 1.94 eV, of which a film 500 nm thick on a mirror, with no reflection at its front, absorbs 13.8. With only the radiative loss of a perfect absorber with that gap, a film's efficiency would be 20.8%. That is as uncertain as the absorption near the edge.", "The shift exceeds the gap that it corrects, so the strength of the absorption near the edge is uncertain. Where that absorption is strong, the index is uncertain too, even at long wavelengths. In a magnet one shift for all transitions is crude, and those within an ion's own shell, which colour many such crystals, are missing.", "The remaining notes are on the crystal's structure and ground state.", "Without a U, the gap in r²SCAN of a compound with moments on an open d shell can be several times too narrow.", "The ground state leaves out spin–orbit coupling, which is strong on Ru, and can change or remove the moments, and with them the order and any gap."]}, "run_times": {"this_property": ["HSE06 single point with band energies (24 atoms, 30 k-points, bands at 4 k-points, spin-polarised): 1.8 min on 16 vCPUs (AMD EPYC).", "r²SCAN single point with independent-particle optics, 2 runs (24 atoms, 120 k-points, spin-polarised): 67 s (1 k-point for the optics, 62 empty bands) and 26 min (105 empty bands) on 16 vCPUs (AMD EPYC).", "Together these used 7.6 vCPU-hours."]}}